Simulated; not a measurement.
{"material": "amorphous Al₃₂Y₃₀Hf₂₉Sc₉ oxide", "family": "amorphous high-κ oxides", "design": {"base": "Al", "second": "Y", "second_percent": 30, "third": "Sc", "third_percent": 9, "fourth": "Hf", "fourth_percent": 29, "nitrogen": 0}, "nominal_atomic_percent": {"Al": 12.1, "Hf": 10.96, "O": 62.19, "Sc": 3.4, "Y": 11.34}, "method": "One cell of this glass, which learned potentials quenched from the melt and DFT then relaxed. One cell's values scatter about the glass's. Springs kept the hot anions from pairing. So fast a quench leaves more disorder than a real glass has, and the composition may really crystallise or unmix. VASP then calculated the cells in r²SCAN+rVV10 at one k-point, without spin. A cell counts as relaxed if no force is over 0.15 eV/Å. A learned potential proposes how the ions follow a strain or a field, and directions in which it slides are pinned. That can leave one cell's modulus a fifth too high. The moduli are Voigt's averages, an upper bound. Neighbours are counted within 1.32 times the cation's usual distance to its three nearest anions, and their means are over the cations. The mean bond length averages each kind of bond's median. The formation energy is from the elements' crystals and molecules, whose runs had their own cutoff and k-meshes, with no correction. The electrons' responses are plain r²SCAN's. The spectrum is of independent electrons on a finer mesh, with the empty bands raised by HSE06's shift. Tauc's line is fitted where α is 30,000 to 200,000 per cm, and no gap is given where it ends well below the cells' lowest transitions. The index is at 633 nm, from ε∞ in a finite field, with that spectrum's dispersion.", "check_against_measurements": {"summary": "Against measurements on dense films and bulk glasses of oxides and oxynitrides, this method's mean error, and its root-mean-square error in a change, were: density 1% low and 5% (45 cases); Young's modulus 18% low and 21% (29 cases); index 1% high and 3% (34 cases); dielectric constant κ 3% low and 37% (76 cases); Tauc gap 13% low and 23% (31 cases, and 1 with no value). Over amorphous materials of all sorts, they were 1% high and 2% for 50 bond lengths, and 1% high and 13% for 53 coordination numbers. No formation energy or thermal conductivity was compared.", "properties": {"density": {"bar": "met", "least_change_taken_as_resolved": "12%"}, "Young's modulus": {"bar": "missed, with an error in a change of 21% (23% among films), against a bar of 11% and 64% for predicting no change", "least_change_taken_as_resolved": "26%"}, "refractive index": {"bar": "missed, with an error in a change of 4.1% among films, against a bar of 3.5% and 19% for predicting no change", "least_change_taken_as_resolved": "7%"}, "dielectric constant κ": {"bar": "missed, with an error in a change of 37% (45% among films), against a bar of 15% and 90% for predicting no change", "least_change_taken_as_resolved": "57%"}, "Tauc gap": {"bar": "missed, with an error in a change of 23%, against a bar of 9% and 39% for predicting no change", "least_change_taken_as_resolved": "26%"}, "mean bond length": {"bar": "missed, with an error in a change of 2.7% among films, against a bar of 2% and 22% for predicting no change", "least_change_taken_as_resolved": "4%"}, "mean coordination number": {"bar": "missed, with an error in a change of 13% (15% among films), against a bar of 10% and 69% for predicting no change", "least_change_taken_as_resolved": "17%"}}}, "atoms_in_the_cell": {"Al": 12, "Hf": 11, "O": 61, "Sc": 3, "Y": 11}, "density_g_per_cm3": 5.841, "youngs_modulus_gpa": 128.083, "mean_coordination": 5.541, "mean_bond_length_angstrom": 2.098, "formation_energy_ev_per_atom": -3.615, "static_dielectric_constant": 16.4, "refractive_index": 1.929, "tauc_gap_ev": 5.611, "bulk_modulus_gpa": 109.283, "shear_modulus_gpa": 49.087, "electronic_dielectric_constant": 3.628, "hse06_gap_between_levels_at_gamma_ev": 5.485, "failures": [], "structure_from_the_learned_potential": {"cubic_cell_side_angstrom": 10.757, "positions_angstrom": {"Al": [[5.425, 3.093, 7.729], [6.114, 9.707, 5.255], [7.733, 10.555, 1.082], [6.982, 0.694, 7.53], [4.904, 3.602, 2.393], [2.724, 7.781, 4.299], [0.987, 7.063, 2.005], [7.664, 4.639, 2.749], [10.701, 6.468, 4.825], [7.175, 6.68, 7.944], [4.612, 0.909, 3.512], [7.158, 7.786, 0.01]], "Hf": [[10.336, 1.083, 7.271], [5.648, 6.62, 4.862], [10.354, 9.842, 2.599], [3.646, 5.89, 7.187], [10.371, 2.986, 4.106], [9.445, 5.357, 0.052], [10.274, 5.036, 7.304], [1.937, 10.318, 9.954], [3.603, 0.464, 7.061], [1.756, 6.656, 9.989], [0.107, 1.759, 1.044]], "O": [[8.487, 0.94, 8.402], [8.788, 5.704, 1.945], [6.736, 1.197, 0.88], [8.372, 3.172, 3.388], [3.267, 7.139, 8.737], [0.854, 8.518, 9.384], [8.023, 8.221, 7.735], [0.062, 6.914, 6.544], [4.306, 7.418, 3.619], [6.031, 0.014, 3.909], [9.268, 0.512, 0.547], [1.516, 0.304, 6.53], [6.534, 2.218, 6.668], [3.513, 0.995, 4.893], [10.307, 7.992, 1.957], [2.811, 7.453, 6.0], [0.345, 0.485, 9.113], [2.775, 4.873, 10.005], [7.369, 9.51, 10.438], [0.686, 5.74, 0.89], [1.315, 2.41, 4.914], [9.418, 1.75, 5.539], [3.043, 1.135, 9.069], [1.341, 6.73, 3.721], [6.415, 7.8, 1.587], [5.344, 2.525, 3.702], [0.995, 10.45, 1.026], [3.845, 2.537, 7.14], [6.232, 4.509, 1.785], [0.444, 3.39, 2.336], [9.864, 3.258, 0.062], [6.933, 8.27, 4.741], [8.34, 9.728, 2.541], [8.808, 7.274, 10.369], [4.309, 3.162, 0.796], [1.749, 2.3, 0.144], [0.115, 5.642, 9.154], [10.721, 1.073, 3.043], [5.693, 7.02, 6.912], [7.464, 10.502, 6.096], [6.209, 6.968, 9.513], [10.732, 3.039, 7.781], [5.077, 4.753, 8.137], [4.097, 0.375, 1.97], [8.37, 5.435, 7.532], [4.733, 9.676, 6.278], [10.033, 9.753, 7.196], [7.714, 4.552, 10.214], [2.102, 4.676, 7.056], [2.409, 7.547, 1.04], [10.381, 4.76, 5.146], [7.12, 5.762, 3.969], [3.417, 4.244, 3.067], [5.518, 0.182, 8.357], [5.93, 2.665, 9.366], [3.955, 9.652, 10.51], [9.311, 7.408, 4.457], [2.479, 9.357, 3.563], [4.495, 5.108, 5.492], [2.909, 9.625, 8.124], [10.757, 9.665, 4.549]], "Sc": [[8.09, 7.531, 2.887], [1.536, 0.362, 4.481], [8.822, 8.749, 5.928]], "Y": [[9.375, 9.335, 9.301], [8.025, 2.315, 10.165], [4.085, 8.904, 1.839], [4.9, 8.748, 8.529], [7.341, 1.714, 4.663], [3.215, 3.357, 5.082], [4.75, 1.128, 10.664], [2.225, 4.081, 1.288], [2.027, 3.109, 8.773], [1.262, 8.729, 7.071], [5.542, 4.722, 10.327]]}}, "structure_relaxed_by_dft": {"cubic_cell_side_angstrom": 10.755, "positions_angstrom": {"Al": [[5.425, 3.099, 7.725], [6.11, 9.689, 5.25], [7.719, 10.546, 1.083], [6.978, 0.694, 7.521], [4.907, 3.594, 2.391], [2.737, 7.776, 4.3], [0.987, 7.07, 2.005], [7.668, 4.632, 2.748], [10.701, 6.468, 4.825], [7.175, 6.67, 7.944], [4.604, 0.901, 3.516], [7.16, 7.78, 0.009]], "Hf": [[10.331, 1.083, 7.268], [5.66, 6.614, 4.861], [10.341, 9.856, 2.588], [3.644, 5.898, 7.181], [10.369, 2.984, 4.099], [9.447, 5.354, 0.047], [10.299, 5.032, 7.297], [1.939, 10.305, 9.945], [3.61, 0.464, 7.06], [1.755, 6.662, 9.987], [0.115, 1.753, 1.026]], "O": [[8.48, 0.941, 8.4], [8.799, 5.694, 1.949], [6.729, 1.199, 0.888], [8.375, 3.155, 3.373], [3.264, 7.149, 8.735], [0.854, 8.517, 9.384], [8.012, 8.221, 7.738], [0.066, 6.918, 6.543], [4.318, 7.416, 3.619], [6.016, 10.745, 3.896], [9.263, 0.492, 0.547], [1.507, 0.322, 6.539], [6.534, 2.22, 6.663], [3.514, 0.994, 4.903], [10.303, 7.995, 1.964], [2.813, 7.453, 6.002], [0.344, 0.495, 9.123], [2.788, 4.881, 10.011], [7.346, 9.508, 10.434], [0.676, 5.749, 0.89], [1.317, 2.409, 4.912], [9.426, 1.73, 5.523], [3.045, 1.134, 9.062], [1.342, 6.74, 3.722], [6.422, 7.789, 1.591], [5.343, 2.516, 3.701], [0.988, 10.435, 1.018], [3.843, 2.543, 7.144], [6.23, 4.514, 1.789], [0.442, 3.382, 2.323], [9.867, 3.253, 0.055], [6.938, 8.258, 4.739], [8.329, 9.723, 2.539], [8.815, 7.279, 10.38], [4.306, 3.165, 0.794], [1.765, 2.3, 0.142], [0.121, 5.64, 9.156], [10.738, 1.074, 3.035], [5.692, 7.017, 6.91], [7.455, 10.498, 6.091], [6.212, 6.961, 9.511], [10.731, 3.037, 7.775], [5.078, 4.758, 8.132], [4.065, 0.394, 1.972], [8.386, 5.434, 7.534], [4.73, 9.669, 6.274], [10.025, 9.758, 7.204], [7.707, 4.559, 10.222], [2.073, 4.701, 7.07], [2.418, 7.535, 1.042], [10.393, 4.757, 5.141], [7.138, 5.74, 3.984], [3.417, 4.231, 3.067], [5.505, 0.19, 8.342], [5.923, 2.664, 9.362], [3.945, 9.651, 10.509], [9.31, 7.409, 4.463], [2.493, 9.36, 3.58], [4.488, 5.109, 5.489], [2.907, 9.63, 8.122], [10.753, 9.672, 4.552]], "Sc": [[8.106, 7.522, 2.88], [1.527, 0.362, 4.486], [8.817, 8.746, 5.936]], "Y": [[9.368, 9.357, 9.314], [8.013, 2.324, 10.169], [4.095, 8.915, 1.847], [4.904, 8.749, 8.534], [7.342, 1.703, 4.653], [3.219, 3.354, 5.08], [4.74, 1.132, 10.661], [2.222, 4.093, 1.292], [2.035, 3.108, 8.774], [1.255, 8.734, 7.067], [5.526, 4.728, 10.328]]}}, "run_times": ["melt and quench on the learned potential PET-MAD-S 1.6 (with VASP's single points, to correct its pressure), 6 runs (98 to 103 atoms): 7,911 to 9,289 s each on 4 vCPUs (AMD EPYC).", "r²SCAN+rVV10 relaxation in VASP, 6 runs (98 to 103 atoms): 396 to 869 s each on 16 vCPUs (AMD EPYC, Intel Xeon).", "r²SCAN response to a field in VASP, 4 runs (98 to 103 atoms): 1,201 to 2,262 s each on 16 vCPUs (AMD EPYC, Intel Xeon).", "r²SCAN+rVV10 force constants in VASP, 4 runs (98 to 103 atoms): 828 to 1,056 s each on 16 vCPUs (AMD EPYC).", "r²SCAN+rVV10 elastic constants in VASP, 6 runs (98 to 103 atoms): 950 to 3,260 s each on 16 vCPUs (AMD EPYC, Intel Xeon).", "HSE06 levels in VASP, 4 runs (98 to 103 atoms): 268 to 323 s each on 16 vCPUs (AMD EPYC).", "r²SCAN optical spectrum in VASP, 4 runs (98 to 103 atoms): 774 to 1,073 s each on 16 vCPUs (AMD EPYC)."]}